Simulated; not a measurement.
{"formula": "Ag2PdCl4", "space_group": "Cmce", "property": "electric field gradients and quadrupole couplings", "method": {"name": "r²SCAN", "program": "dft", "known_error": "In our tests on 74 crystals, 83 quadrupole couplings of various elements lay typically 10% from the measured ones, and within 25% four times in five, though small ones can be far off."}, "notes": ["The gradients are for atoms at rest. Vzz is the tensor's principal value of largest size. A coupling is the size of eQVzz/h, for the isotope's tabulated quadrupole moment Q (Stone, IAEA, INDC(NDS)-0833, 2021). A site's number counts its element's sites in the structure's order.", "The remaining notes are on the crystal's structure and ground state.", "r²SCAN puts Cu's and Ag's filled d levels too high, so such a compound's gap is typically 1 to 2 eV too narrow, and can close."], "caution": "Some of these results are doubtful; see the notes after them.", "values": {"sites": {"Ag": {"Vzz_1e21_V_per_m2": -4.38, "asymmetry": 0.04}, "Pd": {"Vzz_1e21_V_per_m2": null}, "Cl1": {"Vzz_1e21_V_per_m2": 12.1, "asymmetry": 0.71, "Vzz_axis": "along a (towards a neighbouring Pd)", "isotope": "35Cl", "quadrupole_coupling_size_MHz": 23.9, "highest_NQR_line_MHz": 12.9}, "Cl2": {"Vzz_1e21_V_per_m2": 15.6, "asymmetry": 0.95, "Vzz_axis": "towards a neighbouring Pd", "isotope": "35Cl", "quadrupole_coupling_size_MHz": 30.9, "highest_NQR_line_MHz": 17.6}}}, "structure": {"cell": {"a": 10.109, "b": 8.076, "c": 8.1}, "sites": [["Ag", "8e", 0.25, 0.2247, 0.25], ["Pd", "4a", 0, 0, 0], ["Cl", "8d", 0.2295, 0, 0], ["Cl", "8f", 0, 0.1957, 0.7907]], "relaxed_in": "r²SCAN", "starting_structure": "a measured one from the Crystallography Open Database"}, "ground_state": {"method": "r²SCAN", "program": "dft", "energy_above_hull_meV_per_atom": 2, "magnetic_order": "none"}, "notes_on_the_results": {"notes": ["In 10²¹ V/m², Vzz comes out as −19.3 (asymmetry 0.05) at Pd. That isn't given as a value, since it's what is left of large parts that cancel, on which our codes have disagreed.", "By Löwdin's projections, Cl1's p orbital along the axis of Vzz holds 1.67 electrons, and the two across it 1.90 each on average; Cl2's p orbital along the axis of Vzz holds 1.64 electrons, and the two across it 1.91 each on average. These counts move charge from anions to cations, so they compare only between sites with like neighbours, and to about 0.03 electron. In our tests such counts followed large changes of a gradient, but not always those of about 10%.", "Where the asymmetry is near 1, Vzz's sign and axis say little."]}, "run_times": {"this_property": ["r²SCAN single point with electric field gradients (14 atoms, 128 k-points): 21 s on 4 vCPUs (AMD EPYC).", "r²SCAN single point (14 atoms, 128 k-points): 26 s on 4 vCPUs (AMD EPYC).", "Together these used 3.1 vCPU-minutes."]}}